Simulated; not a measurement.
{"material": "I4/mcm Mo₂B(211) on I4₁/amd Sn(110)", "family": "joints between two conductors", "design": {"substrate": "Sn", "film": "Mo2B", "fit": 1}, "method": "One abrupt interface between two stoichiometric slabs in vacuum, at 0 K, with the film strained to the substrate. Indices are on the axes of each space group's standard setting. Each crystal was relaxed beforehand in r²SCAN+rVV10 in VASP. The learned potential PET-MAD ranked its faces and endings, and with D3 chose the arrangement, and but for magnetic metals and some other magnets set the film's thinning and inner displacements and each slab's far face, which DFT holds as they are. r²SCAN+rVV10 in our DFT code (PAW, 480 eV, dipole correction) relaxed up to 6 Å on each side of the interface, and the same atoms of each slab alone, for up to three pairs of endings. The values are those of the pair with the highest work of separation less the cost of its two cuts, which is the potential's less what the bare slabs gain in DFT.", "check_against_measurements": {"summary": "The works were compared with published values for 30 pairs. The 6 pairs of solid elements, whose values rest on estimated surface energies, were 0.27 J/m² off (root mean square), but the 24 of a metal on a carbide, nitride or boride, mostly measured as liquid drops and then raised by 28% (the median by which the solid metals' calculated surface energies exceed their liquids' measured surface tensions), were 1.3 J/m² too high on average, and their differences hardly beat predicting none (1.15 against 1.26 J/m²). The work functions of 41 faces, nearly all of elements, were 0.31 eV off, and 0.11 eV too low on average. Works between other compounds, and the distance, are unchecked. About a fifth of the library was added after this comparison: most of its magnets, ordered alloys and semimetals, every crystal of over 24 atoms, and those with Pr, Nd or a noble gas.", "properties": {"work of separation": {"bar": "missed, with an error in a change of 1.18 J/m², against a bar of 0.45 and 1.44 for predicting no change", "least_change_taken_as_resolved": "1.45 J/m²"}, "contact potential": {"bar": "missed, with an error in a change of 0.41 eV, against a bar of 0.30 and 0.82 for predicting no change", "least_change_taken_as_resolved": "0.45 eV"}}}, "warnings": ["Nothing tests how far the two crystals would react in time, or whether this interface could be grown. Other faces, endings or oxygen contents can give very different values."], "caution": "Some of these results are doubtful; see the notes after them.", "substrate": {"formula": "Sn", "space_group": "I4_1/amd", "lattice_lengths_A": [5.836, 5.836, 3.185], "face": "(110)", "cells_in_the_ending": 1, "outer_planes_before_relaxing": "Sn, Sn at 2.1 Å", "bare_work_function_eV": 4.56}, "film": {"formula": "Mo2B", "space_group": "I4/mcm", "lattice_lengths_A": [5.533, 5.533, 4.753], "face": "(211)", "cells_in_the_ending": 1, "outer_planes_before_relaxing": "MoB, Mo₂ at 0.5 Å, MoB at 1.0 Å, MoB at 2.3 Å", "on_the_relaxed_bare_face": "each element's outermost atom lies at a depth of 0.0 Å for B and 0.2 Å for Mo", "note": "The lattice lengths are the unstrained crystal's, and the bare levels the strained film's.", "bare_work_function_eV": 4.77}, "fit": "2 cells of Mo₂B(211) on 5 of Sn(110), with [11-3] along [1-10], in 65.7 Å² and 102 atoms; the film is strained by +1.6% and −2.4% in the plane and +0.4% along its normal", "values": {"work_of_separation_J_per_m2": 2.69, "shortest_distance_across_A": 2.39, "contact_potential_eV": 0.2}, "standard_errors": {}, "definitions": {"work_of_separation_J_per_m2": "The energy to part the interface into two relaxed slabs, with the film still strained.", "shortest_distance_across_A": "The shortest distance between an atom of the substrate and one of the film.", "contact_potential_eV": "The film's work function less the substrate's, on the bare faces that join."}, "search": ["the learned potential PET-MAD, with D3's dispersion, relaxed 32 placings, and has a work of separation of 2.58 J/m² for this one", "Sn ends, before relaxing and in one cell of its face, in Sn, Sn at 2.1 Å", "Mo₂B ends, before relaxing and in one cell of its face, in MoB, Mo₂ at 0.5 Å, MoB at 1.0 Å, MoB at 2.3 Å"], "other_endings": [], "bonding": "shortest distance across 2.39 Å (B–Sn, the film's atom first); contacts within 1.17 times their covalent radii and 0.7 Å of both atoms' shortest: B–Sn 6.1 per nm² at 2.39–2.57 Å, Mo–Sn 25.9 per nm² at 2.73–3.23 Å", "structure": {"cell_A": [[0.0, 8.254, 0.0], [-7.963, 4.127, 0.0], [0.0, 0.0, 38.4]], "symbols": "Sn Sn Sn Sn Sn Sn Sn Sn Sn Sn Sn Sn Sn Sn Sn Sn Sn Sn Sn Sn Sn Sn Sn Sn Sn Sn Sn Sn Sn Sn B Mo Mo Mo Mo B B Mo Mo Mo Mo B B Mo Mo Mo Mo B B Mo Mo Mo Mo B B Mo Mo Mo Mo B B Mo Mo Mo Mo B B Mo Mo Mo Mo B B Mo Mo Mo Mo B B Mo Mo Mo Mo B B Mo Mo Mo Mo B B Mo Mo Mo Mo B B Mo Mo Mo Mo B", "substrate_atoms": 30, "positions_from_the_learned_potential_A": [[-4.77, 8.26, 7.23], [-5.56, 10.32, 9.21], [-6.36, 8.26, 11.35], [-3.97, 10.28, 13.43], [-4.87, 8.32, 15.5], [-5.51, 10.65, 17.52], [-3.18, 4.13, 7.23], [-3.97, 6.2, 9.21], [-4.77, 4.13, 11.35], [-2.47, 6.13, 13.43], [-3.11, 3.98, 15.54], [-3.85, 5.59, 17.9], [-1.59, 8.26, 7.23], [-2.38, 2.07, 9.21], [-3.18, 8.26, 11.35], [-0.78, 2.07, 13.37], [-1.53, 8.18, 15.34], [-2.67, 1.46, 17.52], [-7.96, 8.26, 7.23], [-0.79, 6.2, 9.21], [-1.58, 4.13, 11.35], [-7.04, 10.42, 13.45], [-0.15, 4.23, 15.28], [-0.79, 6.53, 17.7], [-6.37, 4.13, 7.23], [-7.16, 6.2, 9.21], [-7.95, 4.13, 11.35], [-5.54, 6.21, 13.41], [-6.49, 4.29, 15.48], [-7.57, 7.41, 17.97], [-2.84, 8.1, 31.17], [-3.35, 4.19, 31.0], [-4.58, 9.59, 30.9], [-4.76, 6.83, 30.75], [-1.88, 1.91, 30.56], [-6.52, 8.46, 30.66], [-6.13, 5.82, 29.12], [-2.77, 8.15, 28.93], [-3.91, 5.33, 28.76], [-4.09, 2.52, 28.7], [-5.28, 8.03, 28.38], [-1.87, 2.04, 28.23], [-1.51, 7.88, 26.97], [-2.15, 3.88, 26.83], [-3.35, 9.33, 26.51], [-3.39, 6.61, 26.48], [-0.66, 1.77, 26.13], [-5.23, 7.95, 25.95], [-4.91, 5.84, 24.85], [-1.52, 7.9, 24.68], [-6.73, 7.2, 24.32], [-2.81, 2.4, 24.27], [-4.0, 7.85, 23.96], [-0.65, 1.79, 23.84], [-4.27, 9.69, 22.53], [-4.87, 5.77, 22.45], [-2.06, 9.17, 22.14], [-6.19, 8.48, 22.07], [-3.39, 3.58, 21.86], [-4.0, 7.98, 21.64], [-3.63, 5.39, 20.42], [-4.23, 9.82, 20.16], [-5.39, 6.97, 19.94], [-1.54, 2.18, 19.9], [-2.79, 7.57, 19.67], [-3.32, 3.69, 19.61], [-6.82, 10.16, 31.17], [-7.34, 6.25, 31.0], [-0.6, 7.53, 30.9], [-0.78, 4.76, 30.75], [-5.86, 3.97, 30.56], [-2.53, 6.4, 30.66], [-2.15, 3.76, 29.12], [-6.75, 10.21, 28.93], [-7.9, 7.39, 28.76], [-0.11, 0.46, 28.7], [-1.3, 5.96, 28.38], [-5.85, 4.1, 28.23], [-5.49, 9.95, 26.97], [-6.13, 5.94, 26.83], [-7.33, 11.39, 26.51], [-7.37, 8.68, 26.48], [-4.64, 3.83, 26.13], [-1.24, 5.89, 25.95], [-0.93, 3.77, 24.85], [-5.5, 9.96, 24.68], [-2.76, 5.14, 24.32], [-6.79, 4.46, 24.27], [-0.02, 5.79, 23.96], [-4.64, 3.85, 23.83], [-0.29, 7.62, 22.56], [-0.89, 3.71, 22.46], [-6.04, 11.23, 22.12], [-2.22, 6.42, 22.06], [-7.36, 5.66, 21.88], [-0.04, 5.9, 21.67], [-7.61, 7.47, 20.46], [-0.25, 7.77, 20.25], [-1.43, 4.9, 19.94], [-5.53, 4.21, 19.87], [-6.83, 9.61, 19.7], [-7.31, 5.69, 19.63]], "relaxed_positions_A": [[-4.77, 8.26, 7.23], [-5.56, 10.32, 9.21], [-6.36, 8.26, 11.35], [-3.98, 10.24, 13.41], [-4.85, 8.25, 15.5], [-5.49, 10.6, 17.5], [-3.18, 4.13, 7.23], [-3.97, 6.2, 9.21], [-4.77, 4.13, 11.35], [-2.45, 6.15, 13.4], [-3.15, 3.99, 15.48], [-3.82, 5.56, 17.89], [-1.59, 8.26, 7.23], [-2.38, 2.07, 9.21], [-3.18, 8.26, 11.35], [-0.74, 2.09, 13.34], [-1.53, 8.23, 15.32], [-2.67, 1.46, 17.58], [-7.96, 8.26, 7.23], [-0.79, 6.2, 9.21], [-1.58, 4.13, 11.35], [-7.01, 10.46, 13.42], [-0.16, 4.28, 15.27], [-0.79, 6.53, 17.69], [-6.37, 4.13, 7.23], [-7.16, 6.2, 9.21], [-7.95, 4.13, 11.35], [-5.53, 6.22, 13.38], [-6.41, 4.3, 15.49], [-7.58, 7.4, 17.97], [-2.83, 8.1, 31.2], [-3.35, 4.19, 31.03], [-4.58, 9.6, 30.93], [-4.75, 6.83, 30.78], [-1.87, 1.91, 30.59], [-6.51, 8.46, 30.68], [-6.13, 5.83, 29.14], [-2.76, 8.15, 28.96], [-3.91, 5.33, 28.79], [-4.09, 2.53, 28.73], [-5.27, 8.03, 28.4], [-1.86, 2.04, 28.26], [-1.5, 7.89, 27.0], [-2.14, 3.88, 26.85], [-3.34, 9.33, 26.54], [-3.38, 6.61, 26.51], [-0.65, 1.77, 26.15], [-5.22, 7.96, 25.98], [-4.91, 5.84, 24.88], [-1.51, 7.9, 24.7], [-6.76, 7.2, 24.34], [-2.79, 2.39, 24.31], [-4.02, 7.87, 23.93], [-0.63, 1.74, 23.82], [-4.26, 9.75, 22.55], [-4.86, 5.76, 22.5], [-2.08, 9.17, 22.13], [-6.16, 8.5, 22.09], [-3.39, 3.64, 21.83], [-3.99, 7.97, 21.6], [-3.62, 5.48, 20.45], [-4.23, 9.82, 20.17], [-5.41, 6.97, 19.93], [-1.52, 2.23, 19.94], [-2.77, 7.6, 19.63], [-3.34, 3.7, 19.59], [-6.82, 10.17, 31.2], [-7.33, 6.26, 31.03], [-0.6, 7.53, 30.93], [-0.77, 4.77, 30.78], [-5.85, 3.97, 30.59], [-2.53, 6.4, 30.68], [-2.14, 3.76, 29.14], [-6.75, 10.21, 28.96], [-7.89, 7.4, 28.79], [-0.11, 0.46, 28.73], [-1.29, 5.97, 28.4], [-5.84, 4.11, 28.26], [-5.48, 9.95, 27.0], [-6.13, 5.95, 26.85], [-7.32, 11.39, 26.54], [-7.37, 8.68, 26.51], [-4.63, 3.83, 26.15], [-1.24, 5.89, 25.98], [-0.92, 3.78, 24.88], [-5.49, 9.96, 24.7], [-2.77, 5.13, 24.33], [-6.76, 4.46, 24.31], [-0.04, 5.8, 23.95], [-4.62, 3.8, 23.83], [-0.27, 7.7, 22.6], [-0.89, 3.7, 22.5], [-6.06, 11.22, 22.11], [-2.2, 6.45, 22.08], [-7.34, 5.71, 21.84], [-0.03, 5.88, 21.66], [-7.6, 7.55, 20.51], [-0.27, 7.76, 20.28], [-1.44, 4.91, 19.97], [-5.51, 4.25, 19.89], [-6.81, 9.63, 19.69], [-7.33, 5.67, 19.59]], "largest_force_eV_per_A": 0.075}, "notes_on_the_results": {"warnings": ["The joined cell has rearranged, moving an atom of Sn in Sn by 1.4 Å, and another search could end elsewhere."]}, "run_times": ["structure search with the learned potential PET-MAD and D3 (102 atoms): 169 s on 16 vCPUs (AMD EPYC).", "r²SCAN+rVV10 relaxation of a slab in our DFT code, 3 runs (30 to 102 atoms): 41 to 193 s each on 16 vCPUs (AMD EPYC).", "r²SCAN+rVV10 single point of a slab in our DFT code, 3 runs (30 to 102 atoms): 28 to 158 s each on 16 vCPUs (AMD EPYC, Intel Xeon)."]}